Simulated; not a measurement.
{"formula": "Ta2WMo8", "space_group": "C2/m", "property": "orbital make-up of the electronic states", "method": {"name": "r²SCAN, with Löwdin's projections of the states", "program": "our DFT code", "known_error": "In our tests on 61 crystals, our DFT code and VASP agreed within 0.05 eV on a centre and 1 point on a share nine times in ten, but another choice of orbitals often changes a share by 10 to 60% of itself, and typically moves a centre by 0.1 eV, or by 0.3 for an early metal's d and 0.7 for a metal's p."}, "notes": ["Our DFT code projects the states on free atoms' orbitals, made orthogonal by Löwdin's method, and our own script averages over energy, so counts and shares are approximate.", "A shell's centre is the mean energy of the middle 80% of its filled states, over all its element's atoms, and its marks are the means around their 10% and 90% points. Its count includes its share of the bonds, so a formally empty shell has one too.", "Energies are from the Fermi level, and states are counted down to −17 eV. A shell may have gaps between its marks, so its centre is a mean and needn't be a level. Weight in a distant band can pull a mark far out, and the centre too.", "Densities of states are of both spins, and are converged to about 5%, except beside narrow peaks and in dips. Those at the Fermi level are averaged over about 0.1 eV, so beside a steep edge they take in its tail.", "The rest of the states lies in shells that aren't named, such as most elements' outer s, or in no orbital, as between the atoms. Most metals' empty p shells aren't projected on, so their neighbours' counts and shares take in part of that weight.", "These states are calculated without spin–orbit coupling, which would split Ta 5d and W 5d."], "values": {"filled_shells": {"Ta 5d": {"electrons_per_atom": 3.9, "centre_eV": -2.42, "lower_mark_eV": -4.4, "upper_mark_eV": -0.8}, "W 5d": {"electrons_per_atom": 4.8, "centre_eV": -2.93, "lower_mark_eV": -4.7, "upper_mark_eV": -1.0}, "Mo 4d": {"electrons_per_atom": 5.2, "centre_eV": -2.73, "lower_mark_eV": -4.6, "upper_mark_eV": -1.0}}, "states_at_the_fermi_level_per_eV_per_atom": 0.46, "mean_states_per_eV_per_atom_in_ranges_from_the_fermi_level": {"−1.5 to 0 eV": 0.82, "−0.3 to 0 eV": 0.46, "0 to 0.3 eV": 0.45, "0 to 1.5 eV": 0.72}, "shares_at_the_fermi_level_percent": {"Mo 4d": 63, "Ta 5d": 14, "W 5d": 6, "the rest": 17}, "states_at_the_fermi_level_per_eV_per_atom_of_its_element": {"Ta 5d": 0.35, "W 5d": 0.3, "Mo 4d": 0.4}}, "structure": {"cell": {"a": 16.206, "b": 3.173, "c": 7.115, "beta": 105.45}, "sites": [["Ta", "4i", 0.2744, 0, 0.3595], ["W", "2a", 0, 0, 0], ["Mo", "4i", 0.0889, 0, 0.4512], ["Mo", "4i", 0.18, 0, 0.9119], ["Mo", "4i", 0.3652, 0, 0.8218], ["Mo", "4i", 0.4555, 0, 0.2735]], "relaxed_in": "r²SCAN", "starting_structure": "a calculated one from the Alexandria database"}, "ground_state": {"method": "r²SCAN", "program": "our DFT code", "energy_above_hull_meV_per_atom": 24, "magnetic_order": "none"}, "notes_on_the_results": {"notes": ["Within 1.5 eV of the Fermi level the density of states, per eV and atom and averaged over about 0.1 eV, is highest (1.68) at the lower end of that range. Within 1.5 eV of the Fermi level it is lowest (0.45) at −0.05 eV."]}, "run_times": {"this_property": ["Our DFT code, r²SCAN single point with density of states (11 atoms, 605 k-points, 4,410-point k-mesh for the density of states): 2.0 min on 16 vCPUs (AMD EPYC)."]}}